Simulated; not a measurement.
{"formula": "NaV3O6", "space_group": "P-1", "property": "electric field gradients and quadrupole couplings", "method": {"name": "r²SCAN+U (U = 1 eV on V)", "program": "dft", "known_error": "In our tests on 74 crystals, none a known magnet or with a U, 83 quadrupole couplings lay typically 10% from the measured ones, but small ones can be far off, and in four salts with nearly degenerate d orbitals Fe's Mössbauer splittings were mostly 1.6 to 3 times too large."}, "notes": ["The gradients are for atoms at rest. Vzz is the tensor's principal value of largest size. A coupling is the size of eQVzz/h, for the isotope's tabulated quadrupole moment Q (Stone, IAEA, INDC(NDS)-0833, 2021). A site's number counts its element's sites in the structure's order.", "The gradients are those of the magnetic state, whose order, uneven filling of the orbitals or slight distortion can give a site a gradient or an asymmetry that the structure's symmetry forbids. Where it makes a site's atoms differ, the largest is given. An NQR line leaves out the hyperfine field of that order, which would split it.", "The remaining notes are on the crystal's structure and ground state.", "In our tests on oxides, the gap in r²SCAN with a U missed measured ones by 0.5 eV on average, and was about as often too wide as too narrow.", "r²SCAN+U can choose the wrong magnetic order, or give one to a crystal that really has none."], "caution": "Some of these results are doubtful; see the notes after them.", "values": {"sites": {"Na": {"Vzz_1e21_V_per_m2": -1.65, "asymmetry": 0.11, "Vzz_axis": "at 18° to its shortest bond (to O)", "isotope": "23Na", "quadrupole_coupling_size_MHz": 4.15, "highest_NQR_line_MHz": 2.08}, "V1": {"Vzz_1e21_V_per_m2": -6.3, "asymmetry": 0.62, "isotope": "51V", "quadrupole_coupling_size_MHz": 7.92, "highest_NQR_line_MHz": 1.63}, "V2": {"Vzz_1e21_V_per_m2": 4.55, "asymmetry": 0.06, "isotope": "51V", "quadrupole_coupling_size_MHz": 5.72, "highest_NQR_line_MHz": 1.23}, "V3": {"Vzz_1e21_V_per_m2": -2.87, "asymmetry": 0.75, "isotope": "51V", "quadrupole_coupling_size_MHz": 3.61, "highest_NQR_line_MHz": 0.726}, "O1": {"Vzz_1e21_V_per_m2": -2.14, "asymmetry": 0.86, "isotope": "17O", "quadrupole_coupling_size_MHz": 1.33, "highest_NQR_line_MHz": 0.359}, "O2": {"Vzz_1e21_V_per_m2": 1.97, "asymmetry": 0.91, "isotope": "17O", "quadrupole_coupling_size_MHz": 1.22, "highest_NQR_line_MHz": 0.328}, "O3": {"Vzz_1e21_V_per_m2": -0.99, "asymmetry": 0.51, "isotope": "17O", "quadrupole_coupling_size_MHz": 0.611, "highest_NQR_line_MHz": 0.175}, "O4": {"Vzz_1e21_V_per_m2": 1.47, "asymmetry": 0.5, "isotope": "17O", "quadrupole_coupling_size_MHz": 0.907, "highest_NQR_line_MHz": 0.26}, "O5": {"Vzz_1e21_V_per_m2": 2.33, "asymmetry": 0.8, "isotope": "17O", "quadrupole_coupling_size_MHz": 1.44, "highest_NQR_line_MHz": 0.393}, "O6": {"Vzz_1e21_V_per_m2": 2.83, "asymmetry": 0.43, "isotope": "17O", "quadrupole_coupling_size_MHz": 1.75, "highest_NQR_line_MHz": 0.508}}}, "structure": {"cell": {"a": 2.976, "b": 8.321, "c": 9.264, "alpha": 73.17, "beta": 89.02, "gamma": 89.16}, "sites": [["Na", "2i", 0.2167, 0.3388, 0.4543], ["V", "2i", 0.2434, 0.6688, 0.9418], ["V", "2i", 0.2544, 0.0279, 0.3505], ["V", "2i", 0.2903, 0.2755, 0.791], ["O", "2i", 0.2387, 0.8101, 0.0769], ["O", "2i", 0.2396, 0.0865, 0.7092], ["O", "2i", 0.2562, 0.8729, 0.5532], ["O", "2i", 0.2544, 0.2188, 0.1898], ["O", "2i", 0.2572, 0.4434, 0.9116], ["O", "2i", 0.3261, 0.6158, 0.3462]], "relaxed_in": "r²SCAN+U (U = 1 eV on V)", "starting_structure": "a calculated one from the Alexandria database"}, "ground_state": {"method": "r²SCAN+U", "program": "dft", "energy_above_hull_meV_per_atom": 51, "magnetic_order": "ferromagnetic"}, "notes_on_the_results": {"notes": ["Where the asymmetry is near 1, Vzz's sign and axis say little.", "The remaining notes are on the crystal's structure and ground state.", "The electrons with a U may settle in several states, and this is the lowest that a search found in this cell."]}, "run_times": {"this_property": ["r²SCAN+U single point with electric field gradients (20 atoms, 324 k-points, spin-polarised): 68 s on 16 vCPUs (AMD EPYC)."]}}